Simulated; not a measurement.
{"formula": "Ti6IrGa3", "space_group": "P2_1/m", "property": "Mössbauer parameters", "of": {"nucleus": "193Ir"}, "method": {"name": "r²SCAN", "program": "dft", "known_error": "These runs use the DFT code's usual PAW data, as the ground state did."}, "notes": ["The hyperfine field rests on the calculated magnetic order, leaves out its orbital and dipolar parts, which can be as large, and isn't given as a value. It has hardly been tested at this nucleus, and may be several times off.", "Spin–orbit coupling is left out, which can move the gradients at and beside Ir. In our tests it moved some heavy elements' by next to nothing, and Bi's in Bi₂Se₃ by over half.", "The gradients are those of the magnetic state, whose order, uneven filling of the orbitals or slight distortion can give a site a gradient or an asymmetry that the structure's symmetry forbids.", "The remaining notes are on the crystal's structure and ground state.", "r²SCAN can give a metal moments that are too large, or that the real one lacks, and can choose the wrong order."], "structure": {"cell": {"a": 7.616, "b": 4.506, "c": 9.594, "beta": 108.47}, "sites": [["Ti", "2e", 0.0403, 0.25, 0.4162], ["Ti", "2e", 0.2528, 0.25, 0.0087], ["Ti", "2e", 0.3468, 0.25, 0.3063], ["Ti", "2e", 0.4314, 0.25, 0.6134], ["Ti", "2e", 0.6493, 0.25, 0.2038], ["Ti", "2e", 0.843, 0.25, 0.8153], ["Ir", "2e", 0.5476, 0.25, 0.9018], ["Ga", "2e", 0.1384, 0.25, 0.7141], ["Ga", "2e", 0.725, 0.25, 0.5195], ["Ga", "2e", 0.9627, 0.25, 0.12]], "relaxed_in": "r²SCAN", "starting_structure": "a calculated one from the Alexandria database"}, "values": {"sites": {"Ir": {"isomer_shift_mm_per_s": 1.76, "quadrupole_splitting_mm_per_s": 1.21, "Vzz_1e21_V_per_m2": 7.37, "asymmetry": 0.64, "Vzz_axis": "at 49° to its shortest bond (to Ti)", "contact_hyperfine_field_T": null}}}, "ground_state": {"method": "r²SCAN", "program": "dft", "energy_above_hull_meV_per_atom": 71, "magnetic_order": "ferrimagnetic"}, "notes_on_the_results": {"notes": ["The parameters are for atoms at rest. Velocities are for the γ ray of 73 keV. The splitting has the sign of eQVzz, for the ground level's tabulated quadrupole moment Q of +751 mb (Stone, IAEA, INDC(NDS)-0833, 2021).", "At Ir the calculation gives a contact hyperfine field of −3.9 T, counted as positive along the crystal's net spin moment.", "By Löwdin's projections in the DFT code, Ir's d orbitals hold 7.91 electrons, and dxy + dx²−y² − (dxz + dyz)/2 − dz² is +0.01, with z along the axis of Vzz. These counts move charge from anions to cations, so they compare only between sites with like neighbours, and to about 0.03 electron. A positive imbalance makes Vzz more positive, but uneven p orbitals, which aren't counted, often outweigh it.", "The isomer shift is against Ir metal, from the density at the nucleus by a straight line that is fitted to the measured shifts of 7 sites. So few sites make the known error itself unsure, and five of them are complex ions, which we calculated in salts of our own choice."]}, "run_times": {"this_property": ["r²SCAN single point with electric field gradients (20 atoms, 616 k-points, spin-polarised): 3.5 min on 16 vCPUs (Intel Xeon).", "r²SCAN single point with electric field gradients on a coarser k-mesh as a check (20 atoms, 280 k-points, spin-polarised): 3.6 min on 16 vCPUs (Intel Xeon).", "r²SCAN single point (20 atoms, 288 k-points, spin-polarised): 6.0 min on 16 vCPUs (Intel Xeon).", "Together these used 3.5 vCPU-hours."]}}